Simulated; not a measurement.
{"formula": "CuInS2", "space_group": "I-42d", "property": "relaxed structure and ground state", "method": {"name": "BLYP", "program": "dft", "in_general": "The crystal is relaxed with density functional theory in a plane-wave PAW code, using BLYP, a GGA functional, with spin. DFT starts from a learned potential's guess (PET-MAD or PET-OMat) where that lies near the starting structure, and from the starting structure too where the guess goes far. A few collinear magnetic orders are tried wherever a moment survives, and the relaxation keeps the starting symmetry unless such an order lowers it. All this is at 0 K, for perfectly ordered crystals, without zero-point energy, spin–orbit coupling, a Hubbard U or long-range dispersion forces."}, "values": {"volume_Å3_per_atom": 23.28, "density_g_per_cm3": 4.32, "formation_energy_eV_per_atom": -0.537, "band_gap_eV": 0.0, "magnetic_order": "none"}, "structure": {"cell": {"a": 5.699, "c": 11.47}, "sites": [["Cu", "4a", 0, 0, 0], ["In", "4b", 0, 0, 0.5], ["S", "8d", 0.2227, 0.25, 0.125]], "relaxed_in": "BLYP", "starting_structure": "a measured one from the Crystallography Open Database", "before_relaxation": {"space_group": "I-42d", "cell": {"a": 5.523, "c": 11.12}, "sites": [["Cu", "4a", 0, 0, 0], ["In", "4b", 0, 0, 0.5], ["S", "8d", 0.214, 0.25, 0.125]]}}, "measured": ["Measured at an unlisted temperature: a = 5.523 Å and c = 11.120 Å (Brandt et al., Solid State Communications, 1973; COD 9009929). The relaxed volume is 9.8% larger. In the measured cell, the relaxed fractional coordinates put every atom within 0.05 Å of its measured place."], "notes_on_the_results": {"notes": ["Relaxed CuInS₂: space group I-42d, 8 atoms in the primitive cell, 23.28 Å³ per atom, 4.32 g/cm³", "Neighbours: Cu has 4 S at 2.39 Å [CuS₄ tetrahedron]. In has 4 S at 2.57 Å [InS₄ tetrahedron]. S has 2 Cu at 2.39 Å and 2 In at 2.57 Å.", "Formation energy: −0.537 eV per atom, from fcc Cu (space group Fm-3m), tetragonal In (space group I4/mmm) and orthorhombic S₈ (space group Fddd).", "Magnetism: no moments. No lower state came from starting with parallel spins.", "Band gap (BLYP): none, or under 0.05 eV, as the valence and conduction bands touch or nearly do. They are at most 0.01 eV apart, and the search goes no further. The density of states at the Fermi level, averaged over about 0.1 eV, is under 0.02 per eV per atom."]}, "run_times": {"this_calculation": ["BLYP single point, 5 runs (8 atoms): from 6 s (200 k-points, light settings) to 19 s (200 k-points, spin-polarised, light settings) on 4 vCPUs, summing to 51 s.", "BLYP relaxation (8 atoms, 245 k-points, 5 steps): 22 s on 4 vCPUs (AMD EPYC).", "BLYP single point with band energies, 3 runs (8 atoms, 245 k-points): from 9 s (bands at 11 k-points) to 14 s (bands at 105 k-points) on 4 vCPUs (AMD EPYC), summing to 32 s.", "BLYP single point with band energies (8 atoms, 245 k-points, bands at 392 k-points): 19 s on 16 vCPUs (AMD EPYC).", "Together these used 12 vCPU-minutes."]}}